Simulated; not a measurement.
{"formula": "Ca4Au3Al", "space_group": "Pmm2", "property": "plasma frequency and Fermi velocity", "method": {"name": "r²SCAN", "program": "The DFT code and BoltzTraP2 26.3.1", "known_error": "In our tests on 28 metals, its plasma frequencies missed the measured ones by 13% in the median and were mostly too high, most of all in the magnets Fe and FeSn, at 1.7 and 2.6 times the measured."}, "notes": ["BoltzTraP2 interpolated the bands from 448 irreducible k-points. The sums over the Fermi surface are at 300 K, without spin–orbit coupling. The plasma frequency is Drude's, unscreened. All electrons are taken to have one mean free path λ, which isn't calculated. Correlations that make electrons heavier are left out."], "values": {"plasma_frequency_eV": 3.63, "rms_fermi_velocity_1e5_m_per_s": 4.51, "resistivity_times_mean_free_path_1e-16_ohm_m2": 18.7, "lowest_plasma_frequency_eV": 2.81, "highest_plasma_frequency_eV": 4.35, "resistivity_times_mean_free_path_along_best_axis_1e-16_ohm_m2": 14.1, "resistivity_times_mean_free_path_along_worst_axis_1e-16_ohm_m2": 29.8}, "structure": {"cell": {"a": 4.078, "b": 4.502, "c": 11.271}, "sites": [["Ca", "1a", 0, 0, 0], ["Ca", "1b", 0, 0.5, 0.2995], ["Ca", "1c", 0.5, 0, 0.5074], ["Ca", "1d", 0.5, 0.5, 0.7847], ["Au", "1a", 0, 0, 0.7269], ["Au", "1b", 0, 0.5, 0.5689], ["Au", "1c", 0.5, 0, 0.2103], ["Al", "1d", 0.5, 0.5, 0.087]], "relaxed_in": "r²SCAN", "starting_structure": "a calculated one from the Alexandria database"}, "ground_state": {"method": "r²SCAN", "program": "dft", "energy_above_hull_meV_per_atom": 58, "magnetic_order": "none"}, "notes_on_the_results": {"notes": ["The plasma frequency is 4.35 eV along b, 3.58 along a and 2.81 along c, with a root mean square of 3.63. On their own k-mesh, these sums have 0.64 states per eV and atom at the Fermi level.", "The resistivity times λ is 14.1 × 10⁻¹⁶ Ω m² along b, 17.8 along a and 29.8 along c, with a harmonic mean of 18.7."]}, "run_times": {"this_property": ["r²SCAN single point with band energies (8 atoms, 240 k-points, bands at 72 k-points): 30 s on 4 vCPUs (AMD EPYC).", "r²SCAN single point with band energies, 4 runs (8 atoms, 240 k-points): from 16 s (bands at 189 k-points) to 21 s (bands at 320 k-points) on 16 vCPUs (AMD EPYC), summing to 77 s.", "BoltzTraP2, band interpolation and Boltzmann transport, 3 runs (8 atoms, 8 bands): from 6 s (448 irreducible k-points) to 7 s (189 irreducible k-points) on 4 vCPUs (AMD EPYC), summing to 20 s.", "Together these used 24 vCPU-minutes."]}}